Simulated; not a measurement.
{"formula": "Ti2FeCoIr2In2", "space_group": "P-4m2", "property": "Bader charges", "method": {"name": "r²SCAN, with Bader's analysis of the density", "program": "our DFT code", "known_error": "In our tests on over 100 crystals, our DFT code's and VASP's mean charges of an element differed by 0.01 e in the median, and by about 0.3 e at most, in perchlorates, where our DFT code's match a calculation with all the electrons."}, "notes": ["A Bader charge is not an oxidation state: in a salt it's usually smaller, and in an alloy it also counts how the atoms share the space.", "Our own script averages the atoms' charges, and gives any maximum of the density on a bond between two like atoms of a non-metal or metalloid to those atoms.", "Electrons between the atoms, as in an electride, count as an atom's unless the density has a maximum there.", "The values leave out spin–orbit coupling.", "The remaining notes are on the crystal's structure and ground state.", "r²SCAN puts the magnetic metals Cr, Fe and Co too low in energy beside many of their compounds, so one that has been made can seem unstable, most of all where that element is among its competing phases.", "r²SCAN can give a metal moments that are too large, or that the real one lacks, and can choose the wrong order."], "caution": "The crystal's structure or ground state is in some doubt; see the notes after the results.", "structure": {"cell": {"a": 4.412, "c": 6.253}, "sites": [["Ti", "2g", 0, 0.5, 0.2493], ["Fe", "1a", 0, 0, 0], ["Co", "1c", 0.5, 0.5, 0.5], ["Ir", "1b", 0.5, 0.5, 0], ["Ir", "1d", 0, 0, 0.5], ["In", "2g", 0, 0.5, 0.7479]], "relaxed_in": "r²SCAN", "starting_structure": "a calculated one from the Open Quantum Materials Database"}, "values": {"mean_charges_e": {"Ti": 1.46, "Fe": -0.06, "Co": -0.22, "Ir": -1.72, "In": 0.41}, "mean_basin_volumes_Å3": {"Ti": 9.7, "Fe": 13.6, "Co": 13.7, "Ir": 22.4, "In": 15.1}}, "ground_state": {"method": "r²SCAN", "program": "our DFT code", "energy_above_hull_meV_per_atom": 113, "magnetic_order": "antiferromagnetic", "kind_of_order_is_decided_in_this_method": false}, "notes_on_the_results": {"notes": ["The remaining notes are on the crystal's structure and ground state.", "The magnetic order is undecided, since the lowest states are too close to rank with confidence."]}, "run_times": {"this_property": ["Our DFT code, r²SCAN single point with Bader charges (16 atoms, 360 k-points, spin-polarised): 1.8 min on 16 vCPUs (AMD EPYC)."]}}